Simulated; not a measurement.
{"series": "Interstitials at interface 1, in a stack of amorphous ZrO₂ between Pt(111) electrodes, by the element", "what_changes": "the element", "about": "These values are gathered from the members' own records, and the series may have further members that aren't given here. A pair of members is compared in the methods that have both. The methods disagree on it if two put it in opposite orders, each by more than any stated margin, and it's otherwise too close to tell if one is within that margin. Signs are counted likewise. A percentage is null where the mean size is within the margin. Agreement between methods doesn't show that they're right.", "quantities": [{"quantity": "the formation energy at the electrode's Fermi level, with atoms from their elements, in eV", "methods_and_checks": ["Plane-wave PAW DFT, with waves that fade out about a cutoff of 510 eV and end at 561, a shifted 2×2×1 k-mesh and 0.2 eV of Gaussian smearing, extrapolated to none. The meta-GGA r²SCAN relaxed all the atoms, and so did the screened hybrid HSE06 for a defect that was put over 3.5 Å into the oxide. The other values, with the meta-GGA LAK's and the GGA PBEsol's, are single points on r²SCAN's structures. Each functional's last run had a search for lower electronic states, and a free spin unless a note says otherwise. A hybrid gives the oxide the widest gap of these, and is the least suited to the metal. Against 10 measured barriers for electrons, in stacks with stoichiometric interfaces, HSE06 was 1.34 eV off on average (42% of their size), mostly too low. That failed our check, as it did no better between like cases than predicting no change. Against 8 measured barriers for electrons, in stacks with oxidised interfaces, HSE06 was 0.80 eV off on average (25% of their size), mostly too low. That failed our check, as it did no better between like cases than predicting no change. A defect's shift of the barrier had the measured sign in 9 of 9 cases in HSE06, as a median over sites, though 7 of those medians were under 0.1 eV. No formation energy or size of a shift was checked. The cell is neutral, so any charge on the defect comes from the electrodes, whose Fermi level sets it. Every value is for this cell's 9.9 × 10¹³ defects per cm², with no correction to a lone defect. Inside the oxide that density favours smaller charges, lowers a positive defect's levels and raises a negative one's. No value has vibrations or temperature. In r²SCAN this glass's bands lie about 0.5 eV higher in its middle than near its faces, which a charged defect feels, and which the given edges average out."], "members": [{"member": "H, 2.2 Å from the electrode's outer plane at interface 1", "note": "In r²SCAN the bonding also changed over 5 Å from the defect (Zr87–O185), which is particular to this model, and the bands' shifts include that dipole. The barrier's shift is this form's, and not the defect's in general. In r²SCAN another form, in which no atom has left its site, is 0.10 eV higher, and at this cell's density shifts it by +0.03 eV instead of −0.23. The defect's forces on r²SCAN's structure reach 0.7 eV/Å in PBEsol, so a relaxation of its own would lower that energy. With a free spin HSE06 makes a false magnet of this electrode (0.48 μB on its average atom), so its values here have no spin. With a free spin LAK makes a false magnet of this electrode (0.45 μB on its average atom), so its values here have no spin.", "HSE06": -0.64, "LAK": -0.42, "r²SCAN": -0.52, "PBEsol": -0.67}, {"member": "O, 1.1 Å from the electrode's outer plane at interface 1", "note": "With a free spin HSE06 makes a false magnet of this electrode (0.48 μB on its average atom), so its values here have no spin. With a free spin LAK makes a false magnet of this electrode (0.45 μB on its average atom), so its values here have no spin.", "HSE06": -1.39, "LAK": -1.34, "r²SCAN": -1.52, "PBEsol": -1.58}], "agreement": {"margin": 0.05, "all methods": {"on_each_member's_sign": {"agree": 2, "disagree": 0}, "on_each_pair's_order": {"agree": 1, "disagree": 0}}, "LAK against HSE06": {"on_each_member's_sign": {"agree": 2, "disagree": 0}, "on_each_pair's_order": {"agree": 1, "disagree": 0}, "mean_difference": 0.135, "mean_absolute_difference_as_percent_of_the_mean_size": 13.3, "mean_absolute_difference_in_changes_between_members_as_percent_of_their_mean_size": 22.7}, "r²SCAN against HSE06": {"on_each_member's_sign": {"agree": 2, "disagree": 0}, "on_each_pair's_order": {"agree": 1, "disagree": 0}, "mean_difference": -0.005, "mean_absolute_difference_as_percent_of_the_mean_size": 12.3, "mean_absolute_difference_in_changes_between_members_as_percent_of_their_mean_size": 33.3}, "PBEsol against HSE06": {"on_each_member's_sign": {"agree": 2, "disagree": 0}, "on_each_pair's_order": {"agree": 1, "disagree": 0}, "mean_difference": -0.11, "mean_absolute_difference_as_percent_of_the_mean_size": 10.8, "mean_absolute_difference_in_changes_between_members_as_percent_of_their_mean_size": 21.3}}}, {"quantity": "the shift of the electron barrier at the nearer interface, in eV", "methods_and_checks": ["Plane-wave PAW DFT, with waves that fade out about a cutoff of 510 eV and end at 561, a shifted 2×2×1 k-mesh and 0.2 eV of Gaussian smearing, extrapolated to none. The meta-GGA r²SCAN relaxed all the atoms, and so did the screened hybrid HSE06 for a defect that was put over 3.5 Å into the oxide. The other values, with the meta-GGA LAK's and the GGA PBEsol's, are single points on r²SCAN's structures. Each functional's last run had a search for lower electronic states, and a free spin unless a note says otherwise. A hybrid gives the oxide the widest gap of these, and is the least suited to the metal. Against 10 measured barriers for electrons, in stacks with stoichiometric interfaces, HSE06 was 1.34 eV off on average (42% of their size), mostly too low. That failed our check, as it did no better between like cases than predicting no change. Against 8 measured barriers for electrons, in stacks with oxidised interfaces, HSE06 was 0.80 eV off on average (25% of their size), mostly too low. That failed our check, as it did no better between like cases than predicting no change. A defect's shift of the barrier had the measured sign in 9 of 9 cases in HSE06, as a median over sites, though 7 of those medians were under 0.1 eV. No formation energy or size of a shift was checked. The cell is neutral, so any charge on the defect comes from the electrodes, whose Fermi level sets it. Every value is for this cell's 9.9 × 10¹³ defects per cm², with no correction to a lone defect. Inside the oxide that density favours smaller charges, lowers a positive defect's levels and raises a negative one's. No value has vibrations or temperature. In r²SCAN this glass's bands lie about 0.5 eV higher in its middle than near its faces, which a charged defect feels, and which the given edges average out."], "members": [{"member": "H, 2.2 Å from the electrode's outer plane at interface 1", "note": "In r²SCAN the bonding also changed over 5 Å from the defect (Zr87–O185), which is particular to this model, and the bands' shifts include that dipole. The barrier's shift is this form's, and not the defect's in general. In r²SCAN another form, in which no atom has left its site, is 0.10 eV higher, and at this cell's density shifts it by +0.03 eV instead of −0.23. The defect's forces on r²SCAN's structure reach 0.7 eV/Å in PBEsol, so a relaxation of its own would lower that energy. With a free spin HSE06 makes a false magnet of this electrode (0.48 μB on its average atom), so its values here have no spin. With a free spin LAK makes a false magnet of this electrode (0.45 μB on its average atom), so its values here have no spin.", "HSE06": -0.26, "LAK": -0.24, "r²SCAN": -0.23, "PBEsol": -0.2}, {"member": "O, 1.1 Å from the electrode's outer plane at interface 1", "note": "With a free spin HSE06 makes a false magnet of this electrode (0.48 μB on its average atom), so its values here have no spin. With a free spin LAK makes a false magnet of this electrode (0.45 μB on its average atom), so its values here have no spin.", "HSE06": 0.0, "LAK": -0.01, "r²SCAN": -0.01, "PBEsol": -0.01}], "agreement": {"margin": 0.02, "all methods": {"on_each_member's_sign": {"agree": 1, "disagree": 0, "too_close_to_tell": 1}, "on_each_pair's_order": {"agree": 1, "disagree": 0}}, "LAK against HSE06": {"on_each_member's_sign": {"agree": 1, "disagree": 0, "too_close_to_tell": 1}, "on_each_pair's_order": {"agree": 1, "disagree": 0}, "mean_difference": 0.005, "mean_absolute_difference_as_percent_of_the_mean_size": 11.5, "mean_absolute_difference_in_changes_between_members_as_percent_of_their_mean_size": 11.5}, "r²SCAN against HSE06": {"on_each_member's_sign": {"agree": 1, "disagree": 0, "too_close_to_tell": 1}, "on_each_pair's_order": {"agree": 1, "disagree": 0}, "mean_difference": 0.01, "mean_absolute_difference_as_percent_of_the_mean_size": 15.4, "mean_absolute_difference_in_changes_between_members_as_percent_of_their_mean_size": 15.4}, "PBEsol against HSE06": {"on_each_member's_sign": {"agree": 1, "disagree": 0, "too_close_to_tell": 1}, "on_each_pair's_order": {"agree": 1, "disagree": 0}, "mean_difference": 0.025, "mean_absolute_difference_as_percent_of_the_mean_size": 26.9, "mean_absolute_difference_in_changes_between_members_as_percent_of_their_mean_size": 26.9}}}]}